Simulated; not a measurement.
{"material": "amorphous SiO₂/largely crystalline HfO₂ with an oxide layer of 75% Pb and 25% V", "family": "dipole layers between amorphous silica and largely crystalline hafnia", "design": {"dopant": "Pb", "codopant": "V", "share": 25}, "added_cations_1e14_per_cm2": {"Pb": 5.44, "V": 1.81}, "method": "Learned potentials made this structure. NEP89 quenched the two films, and PET-MAD relaxed them, and then, with every mass set to 25 u, melted the middle of the stack at 5000 K, held it at 3200 K for 4.5 ps, cooled it to 1400 K in 9 ps and then to 100 K, and relaxed it. r²SCAN at 500 eV (PAW, Γ point, dipole correction) then relaxed it for up to 12 steps, towards 0.12 eV/Å. Atoms tagged 0 stayed where the potentials put them, and those tagged 2 moved as one body. The undoped stacks' and crystalline oxides' values were calculated beforehand in the DFT code, with the same PAW files. A threshold shift is the vacuum step of a blank, which is the same stack with a layer of HfO₂, less this stack's.", "check_against_measurements": "This method missed its check: for six elements, differences between mean shifts were 0.32 V off, where 0.25 was allowed and predicting no change gives 0.44. That supports a large change's direction, and not its size. The other quantities are unchecked. No measured shift was compared for Pb. No measured shift was compared for V.", "limits": "There is no silicon channel, gate metal or fixed charge, and the layer was put at the interface by hand. The potentials have no explicit long-range electrostatics. PET-MAD's energies favour large dipoles more than r²SCAN's do, so it probably exaggerates differences between layers. The slab's free faces can set its gap. The melt's height is fixed by an assumed volume for each oxide, which the added thickness mostly repeats.", "note": "This is one small glass. Its step scatters from glass to glass by 0.6 to 1.2 V, depending on the layer, so only the mean of many is a prediction. A state's shares are as the DFT code divides it among the atoms, and another division would give other shares.", "zero_of_the_shifts": "The blank only adds HfO₂ to HfO₂, which should shift nothing, yet its vacuum step lies 0.26 ± 0.05 V from that of the stack with no layer, for an unknown cause. So the zero of these shifts is unsure by about that much, and those from the blank were mostly more negative than the measured ones.", "threshold_shift_of_all_cells_V": {"mean": -0.784, "standard_error": 0.07, "cells": 127, "mean_from_the_stack_with_no_layer": -0.523}, "r2SCAN": {"vacuum_step_hafnia_less_silica_eV": -0.47, "slab_gap_eV": 2.45, "highest_filled_state_shares": {"Si": 0.0, "O": 0.93, "Hf": 0.04, "Pb": 0.03, "V": 0.0}, "lowest_empty_state_shares": {"Si": 0.01, "O": 0.29, "Hf": 0.01, "Pb": 0.05, "V": 0.64}, "threshold_shift_V": -1.932, "largest_force_left_eV_per_angstrom": 0.087, "dopants": {"Pb": {"effective_coordination_number": 3.45, "oxygen_bond_angstrom": 2.342, "share_of_its_oxygens_on_Si": 0.48, "share_of_its_oxygens_on_Hf": 0.57}, "V": {"effective_coordination_number": 3.87, "oxygen_bond_angstrom": 1.723, "share_of_its_oxygens_on_Si": 0.25, "share_of_its_oxygens_on_Hf": 0.62}}, "Si_O_Si_bridges": 41, "oxygens_on_one_Si": 14, "O_O_bonds": 0}, "structure_from_the_learned_potentials": {"cell_angstrom": [10.5, 10.5, 30.0], "elements": "Si O O O O O Si Si Si O O Si O O O O Si O Si O O Si Si O O O Si O O Si O O Si Si O Si O Si O O Si Si Si O O O O O Si O O O O O O O O O Si O O O Si O Si O Si O O O Si O Hf Hf Hf O O O O O O O O O O O O Hf Hf Hf O O Hf Hf Hf O Hf Hf O Hf Hf O O O O O Hf O O O Hf Hf O Hf O O O Hf O Hf O O O O O O O O Hf O O O O O O Hf Hf Hf O Hf O O O O O Pb Pb O V O O O V O O Pb O Pb O Pb Pb O O", "tags": "1110001011101001010110000001010001111000110010010101001010110110100101012222112221122111111211222121212111221111211122122111122222122121222111221111111111111111111", "positions_angstrom": [[0.609, 6.823, 17.366], [9.398, 5.055, 9.809], [4.472, 0.25, 9.897], [1.648, 9.165, 5.702], [3.771, 7.743, 5.324], [7.476, 1.032, 5.965], [0.263, 5.119, 13.142], [8.667, 5.42, 8.379], [6.294, 7.475, 14.563], [1.668, 1.034, 12.361], [3.672, 4.488, 15.63], [5.131, 8.196, 6.111], [2.055, 10.052, 10.131], [7.151, 5.95, 8.259], [3.136, 3.356, 7.268], [7.472, 7.488, 13.421], [9.757, 3.975, 6.356], [5.655, 5.967, 14.551], [4.71, 3.02, 7.24], [1.656, 6.076, 16.38], [1.652, 4.49, 9.353], [0.182, 9.459, 6.318], [2.316, 7.725, 6.021], [6.136, 0.165, 7.988], [9.752, 8.157, 5.981], [8.655, 4.036, 7.545], [6.038, 0.501, 6.428], [0.759, 4.536, 11.669], [9.465, 2.635, 5.551], [0.469, 5.252, 10.225], [4.958, 1.707, 6.302], [1.26, 6.576, 5.602], [10.224, 6.617, 6.166], [3.543, 9.55, 10.461], [4.373, 4.089, 13.139], [2.067, 4.689, 15.612], [0.512, 9.123, 12.026], [5.891, 5.716, 7.27], [1.317, 1.88, 8.569], [0.708, 3.971, 7.073], [5.645, 1.163, 9.236], [4.954, 4.464, 14.6], [0.189, 0.71, 8.728], [9.818, 6.382, 7.738], [8.855, 7.844, 11.227], [0.458, 9.828, 7.894], [9.933, 0.17, 5.603], [6.744, 1.437, 10.393], [9.016, 1.282, 6.319], [0.064, 6.731, 12.98], [6.062, 6.858, 6.096], [10.328, 0.564, 10.306], [9.345, 1.273, 7.94], [4.539, 5.926, 8.161], [3.654, 7.97, 9.909], [2.402, 7.455, 7.631], [7.067, 7.946, 15.897], [9.585, 5.311, 5.428], [1.011, 0.015, 11.315], [7.262, 5.08, 19.964], [4.741, 8.423, 7.682], [3.676, 9.272, 12.032], [10.4, 7.673, 11.661], [5.104, 2.772, 8.784], [7.447, 8.216, 11.963], [5.697, 9.625, 5.605], [1.774, 3.389, 8.138], [0.703, 6.853, 10.469], [5.662, 4.224, 6.67], [6.159, 3.484, 15.05], [3.788, 7.325, 8.438], [6.157, 7.768, 11.156], [4.382, 4.389, 24.236], [7.883, 9.642, 24.254], [6.132, 1.725, 23.139], [7.882, 0.61, 22.861], [2.588, 7.224, 21.005], [1.582, 4.843, 14.044], [6.134, 8.348, 24.623], [4.384, 3.136, 22.651], [7.886, 8.391, 22.668], [6.489, 5.597, 17.451], [2.347, 4.479, 20.841], [6.13, 5.537, 24.668], [6.129, 0.291, 24.675], [8.98, 2.933, 18.776], [4.818, 0.245, 17.523], [4.399, 8.24, 20.477], [5.557, 0.72, 19.419], [2.858, 0.545, 18.142], [3.983, 2.13, 18.987], [4.382, 0.609, 22.854], [0.932, 5.824, 20.199], [8.207, 6.717, 17.014], [4.382, 9.644, 24.251], [0.882, 0.61, 22.854], [0.882, 4.391, 24.241], [8.255, 3.579, 20.6], [4.385, 8.389, 22.667], [4.058, 3.352, 20.572], [7.881, 4.389, 24.239], [0.901, 1.276, 18.94], [2.632, 0.294, 24.672], [4.755, 4.807, 19.395], [9.255, 10.336, 17.206], [9.613, 1.864, 20.996], [2.634, 6.979, 23.148], [9.629, 3.097, 24.614], [6.012, 2.213, 20.846], [9.041, 2.388, 16.032], [0.904, 2.84, 20.437], [10.015, 3.823, 17.277], [9.635, 8.35, 24.624], [7.888, 8.261, 20.526], [9.972, 4.503, 20.886], [10.102, 7.771, 16.524], [7.883, 5.865, 22.856], [9.632, 1.728, 23.143], [6.117, 9.565, 20.399], [9.634, 6.98, 23.149], [2.634, 5.538, 24.669], [4.883, 7.33, 18.807], [3.509, 9.909, 19.676], [0.973, 4.13, 18.86], [2.594, 1.909, 21.09], [2.634, 3.098, 24.606], [0.878, 3.137, 22.657], [9.634, 0.293, 24.676], [2.632, 1.726, 23.137], [7.882, 3.138, 22.654], [1.325, 7.296, 18.725], [9.632, 5.538, 24.669], [0.884, 5.862, 22.855], [9.055, 9.811, 20.126], [0.883, 8.388, 22.667], [9.309, 0.83, 18.889], [0.882, 9.644, 24.25], [6.133, 6.98, 23.147], [6.131, 3.096, 24.608], [8.134, 3.444, 14.707], [6.107, 7.117, 21.053], [9.937, 5.824, 18.022], [4.384, 5.862, 22.85], [2.632, 8.35, 24.621], [7.497, 9.858, 12.235], [4.357, 7.043, 12.197], [7.027, 0.244, 16.399], [1.202, 3.49, 16.229], [5.96, 5.939, 19.011], [9.428, 4.361, 13.505], [7.684, 7.487, 18.742], [9.773, 7.218, 20.958], [6.877, 0.993, 12.146], [8.71, 4.946, 16.046], [5.073, 8.425, 14.118], [2.96, 3.006, 11.836], [7.822, 1.997, 13.109], [3.782, 10.289, 14.03], [7.264, 0.97, 18.496], [0.106, 9.874, 15.547], [0.915, 9.121, 20.502], [5.352, 1.041, 12.784], [1.971, 10.215, 16.642]]}, "structure_after_r2SCAN": {"cell_angstrom": [10.5, 10.5, 30.0], "elements": "Si O O O O O Si Si Si O O Si O O O O Si O Si O O Si Si O O O Si O O Si O O Si Si O Si O Si O O Si Si Si O O O O O Si O O O O O O O O O Si O O O Si O Si O Si O O O Si O Hf Hf Hf O O O O O O O O O O O O Hf Hf Hf O O Hf Hf Hf O Hf Hf O Hf Hf O O O O O Hf O O O Hf Hf O Hf O O O Hf O Hf O O O O O O O O Hf O O O O O O Hf Hf Hf O Hf O O O O O Pb Pb O V O O O V O O Pb O Pb O Pb Pb O O", "tags": "1110001011101001010110000001010001111000110010010101001010110110100101012222112221122111111211222121212111221111211122122111122222122121222111221111111111111111111", "positions_angstrom": [[0.48, 6.254, 17.548], [9.381, 5.016, 9.8], [4.422, 0.221, 9.887], [1.648, 9.165, 5.702], [3.771, 7.743, 5.324], [7.476, 1.032, 5.965], [0.161, 4.928, 13.19], [8.667, 5.42, 8.379], [6.198, 7.182, 14.664], [1.601, 0.89, 12.416], [3.574, 4.139, 15.581], [5.131, 8.196, 6.111], [2.044, 9.934, 10.211], [7.151, 5.95, 8.259], [3.136, 3.356, 7.268], [7.415, 7.368, 13.577], [9.757, 3.975, 6.356], [5.508, 5.704, 14.459], [4.71, 3.02, 7.24], [1.578, 5.663, 16.511], [1.635, 4.458, 9.376], [0.182, 9.459, 6.318], [2.316, 7.725, 6.021], [6.136, 0.165, 7.988], [9.752, 8.157, 5.981], [8.655, 4.036, 7.545], [6.038, 0.501, 6.428], [0.664, 4.392, 11.692], [9.465, 2.635, 5.551], [0.437, 5.164, 10.272], [4.958, 1.707, 6.302], [1.26, 6.576, 5.602], [10.224, 6.617, 6.166], [3.553, 9.488, 10.517], [4.246, 3.84, 13.073], [1.959, 4.331, 15.647], [0.406, 9.006, 12.041], [5.891, 5.716, 7.27], [1.317, 1.88, 8.569], [0.708, 3.971, 7.073], [5.61, 1.141, 9.242], [4.848, 4.176, 14.536], [0.189, 0.71, 8.728], [9.818, 6.382, 7.738], [8.775, 7.614, 11.334], [0.458, 9.828, 7.894], [9.933, 0.17, 5.603], [6.7, 1.364, 10.415], [9.016, 1.282, 6.319], [0.018, 6.561, 13.05], [6.062, 6.858, 6.096], [10.339, 0.508, 10.299], [9.345, 1.273, 7.94], [4.539, 5.926, 8.161], [3.683, 7.934, 9.919], [2.402, 7.455, 7.631], [6.936, 7.416, 16.073], [9.585, 5.311, 5.428], [0.955, -0.111, 11.348], [7.209, 4.308, 20.083], [4.741, 8.423, 7.682], [3.761, 9.195, 12.076], [10.333, 7.524, 11.744], [5.104, 2.772, 8.784], [7.35, 7.951, 12.056], [5.697, 9.625, 5.605], [1.774, 3.389, 8.138], [0.678, 6.754, 10.552], [5.662, 4.224, 6.67], [6.093, 3.224, 14.938], [3.788, 7.325, 8.438], [6.096, 7.341, 11.295], [4.312, 3.615, 24.388], [7.812, 8.868, 24.406], [6.061, 0.951, 23.291], [7.812, -0.164, 23.014], [2.523, 6.465, 21.154], [1.456, 4.604, 14.1], [6.063, 7.573, 24.775], [4.313, 2.362, 22.803], [7.815, 7.617, 22.821], [6.411, 4.91, 17.561], [2.276, 3.72, 20.959], [6.059, 4.763, 24.82], [6.058, -0.483, 24.827], [8.965, 2.225, 18.886], [4.785, -0.427, 17.652], [4.342, 7.478, 20.635], [5.516, -0.036, 19.555], [2.835, -0.195, 18.279], [3.91, 1.384, 19.141], [4.312, -0.165, 23.006], [0.87, 5.104, 20.366], [8.066, 6.13, 17.138], [4.311, 8.87, 24.403], [0.811, -0.164, 23.007], [0.811, 3.617, 24.393], [8.213, 2.835, 20.743], [4.314, 7.615, 22.819], [4.003, 2.586, 20.728], [7.81, 3.615, 24.391], [0.871, 0.55, 19.072], [2.561, -0.481, 24.824], [4.716, 4.042, 19.545], [9.25, 9.875, 17.229], [9.554, 1.104, 21.115], [2.563, 6.205, 23.3], [9.558, 2.323, 24.766], [5.915, 1.436, 20.999], [8.88, 1.917, 16.013], [0.854, 2.118, 20.56], [9.929, 3.223, 17.375], [9.564, 7.576, 24.776], [7.824, 7.515, 20.694], [9.917, 3.755, 21.033], [9.957, 7.241, 16.763], [7.812, 5.091, 23.008], [9.561, 0.954, 23.295], [6.063, 8.809, 20.541], [9.563, 6.206, 23.301], [2.563, 4.764, 24.821], [4.796, 6.566, 18.961], [3.461, 9.13, 19.795], [0.878, 3.45, 18.968], [2.52, 1.16, 21.239], [2.563, 2.324, 24.759], [0.807, 2.363, 22.809], [9.563, -0.481, 24.828], [2.562, 0.952, 23.289], [7.811, 2.364, 22.806], [1.191, 6.654, 18.932], [9.561, 4.764, 24.821], [0.813, 5.088, 23.007], [9.009, 9.025, 20.173], [0.812, 7.614, 22.819], [9.297, 0.126, 19.046], [0.812, 8.87, 24.402], [6.062, 6.206, 23.299], [6.06, 2.321, 24.76], [8.082, 3.1, 14.712], [6.041, 6.342, 21.193], [9.841, 5.184, 18.123], [4.313, 5.088, 23.002], [2.562, 7.576, 24.773], [7.304, 9.608, 12.148], [4.212, 6.872, 12.285], [7.082, -0.146, 16.499], [1.087, 3.11, 16.221], [5.899, 5.193, 19.15], [9.315, 4.175, 13.537], [7.572, 6.732, 18.921], [9.693, 6.47, 21.118], [6.823, 0.788, 12.128], [8.652, 4.45, 16.129], [5.003, 8.192, 14.255], [2.848, 2.774, 11.776], [7.864, 1.696, 13.071], [3.818, 10.107, 14.151], [7.237, 0.275, 18.676], [0.096, 9.219, 15.631], [0.863, 8.412, 20.682], [5.333, 0.904, 12.821], [1.956, 9.596, 16.696]]}, "run_times": ["melt and quench of 2 cells with the learned potential PET-MAD, 64 runs (163 atoms): 3,244 to 5,828 s each on 4 vCPUs (AMD EPYC, Intel Xeon).", "r²SCAN relaxation, 127 runs (163 atoms): 108 to 819 s each on 16 vCPUs (AMD EPYC, Intel Xeon).", "HSE06 single point, 4 runs (163 atoms): 756 to 891 s each on 16 vCPUs (AMD EPYC)."]}